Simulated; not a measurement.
{"formula": "PbY5Te4", "space_group": "I4/m", "property": "orbital make-up of the electronic states", "method": {"name": "r²SCAN+rVV10, with Löwdin's projections of the states", "program": "our DFT code", "known_error": "In our tests on 61 crystals, our DFT code and VASP agreed within 0.05 eV on a centre and 1 point on a share nine times in ten, but another choice of orbitals often changes a share by 10 to 60% of itself, and typically moves a centre by 0.1 eV, or by 0.3 for an early metal's d and 0.7 for a metal's p."}, "notes": ["Our DFT code projects the states on free atoms' orbitals, made orthogonal by Löwdin's method, and our own script averages over energy, so counts and shares are approximate.", "A shell's centre is the mean energy of the middle 80% of its filled states, over all its element's atoms, and its marks are the means around their 10% and 90% points. Its count includes its share of the bonds, so a formally empty shell has one too.", "Energies are from the Fermi level, and states are counted down to −17 eV. A shell may have gaps between its marks, so its centre is a mean and needn't be a level. Weight in a distant band can pull a mark far out, and the centre too.", "Densities of states are of both spins, and are converged to about 5%, except beside narrow peaks and in dips. Those at the Fermi level are averaged over about 0.1 eV, so beside a steep edge they take in its tail.", "The rest of the states lies in shells that aren't named, such as most elements' outer s, or in no orbital, as between the atoms. Most metals' empty p shells aren't projected on, so their neighbours' counts and shares take in part of that weight.", "The d shell of Y is wide enough to take in part of the neighbours' states, so its weight in the filled states and at the Fermi level can be too high.", "These states are calculated without spin–orbit coupling, which would split Pb 6p and Te 5p."], "structure": {"cell": {"a": 9.764, "c": 6.16}, "sites": [["Pb", "2a", 0, 0, 0], ["Y", "2b", 0, 0, 0.5], ["Y", "8h", 0.1003, 0.2934, 0], ["Te", "8h", 0.1975, 0.5975, 0]], "relaxed_in": "r²SCAN+rVV10", "starting_structure": "a calculated one from the Alexandria database"}, "values": {"filled_shells": {"Pb 6s": {"electrons_per_atom": 1.4, "centre_eV": -9.27, "lower_mark_eV": -9.4, "upper_mark_eV": -8.4}, "Pb 6p": {"electrons_per_atom": 3.3, "centre_eV": -2.13, "lower_mark_eV": -4.2, "upper_mark_eV": -1.5}, "Y 4d": {"electrons_per_atom": 2.1, "centre_eV": null, "lower_mark_eV": null, "upper_mark_eV": -0.4}, "Te 5s": {"electrons_per_atom": 1.6, "centre_eV": -12.89, "lower_mark_eV": -13.2, "upper_mark_eV": -12.6}, "Te 5p": {"electrons_per_atom": 4.5, "centre_eV": -4.58, "lower_mark_eV": -5.7, "upper_mark_eV": -3.5}}, "states_at_the_fermi_level_per_eV_per_atom": 0.43, "mean_states_per_eV_per_atom_in_ranges_from_the_fermi_level": {"−1.5 to 0 eV": 0.21, "−0.3 to 0 eV": 0.39, "0 to 0.3 eV": 0.5, "0 to 1.5 eV": 0.82}, "shares_at_the_fermi_level_percent": {"Y 4d": 82, "Te 5p": 7, "Pb 6p": 4, "Te 5s": 1, "the rest": 7}, "states_at_the_fermi_level_per_eV_per_atom_of_its_element": {"Pb 6s": 0.007, "Pb 6p": 0.15, "Y 4d": 0.71, "Te 5s": 0.006, "Te 5p": 0.071}}, "ground_state": {"method": "r²SCAN+rVV10", "program": "our DFT code", "energy_above_hull_meV_per_atom": 7, "magnetic_order": "none"}, "notes_on_the_results": {"notes": ["Part of Y 4d lies far down, among the s bands, which pull its lower mark down to −8.9 eV, and can pull its centre too, which comes out at −3.26 eV, so neither is given as a value.", "Within 1.5 eV of the Fermi level the density of states, per eV and atom and averaged over about 0.1 eV, is highest (1.32) at the upper end of that range. Within 1.5 eV of the Fermi level it is lowest (0.073) at −1.35 eV."]}, "run_times": {"this_property": ["Our DFT code, r²SCAN+rVV10 single point with density of states (10 atoms, 7×7×7 k-mesh, 13×13×13 k-mesh for the density of states): 49 s on 16 vCPUs (Intel Xeon)."]}}